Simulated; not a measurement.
{"formula": "Cs2MnBr4", "space_group": "Pnma", "property": "orbital make-up of the electronic states", "method": {"name": "r²SCAN+U+rVV10 (U = 1.7 eV on Mn), with Löwdin's projections of the states", "program": "our DFT code", "known_error": "In our tests on eleven compounds of Cr to Ni, VASP's U, which acts on other orbitals than our DFT code's, gave the d states 1 to 9 points more of the valence edge, in one made the lowest empty state another band's, and moved the d states' centre up by up to 0.4 eV and the anion's p down by up to 0.6 in the five where those were compared, while another choice of orbitals often changes a share by 10 to 60% of itself."}, "notes": ["Our DFT code projects the states on free atoms' orbitals, made orthogonal by Löwdin's method, and our own script averages over energy, so counts and shares are approximate.", "A shell's centre is the mean energy of the middle 80% of its filled states, over all its element's atoms, and its marks are the means around their 10% and 90% points. Its count includes its share of the bonds, so a formally empty shell has one too.", "Energies are from the valence-band top, and states are counted down to −12 eV, or −17 for Cs 5p and Br 4p. A shell may have gaps between its marks, so its centre is a mean and needn't be a level. Weight in a distant band can pull a mark far out, and the centre too.", "The U lowers the filled states of the shell that it acts on and raises the empty ones, so these figures depend on its size.", "The shares of the highest filled and the lowest empty state are means over any states that are degenerate with them. Those within 0.3 eV can differ, since a flatter band nearby can outweigh that state.", "The empty d shell of Cs isn't projected on, so the other atoms' shares take in part of that weight.", "These states are calculated without spin–orbit coupling, which would split Br 4p and Cs 5p.", "The remaining notes are on the crystal's structure and ground state.", "A real form can lie above another if it is made at high pressure or temperature. DFT can also misrank two forms, as r²SCAN puts rutile above anatase, and hcp Co above bcc.", "In our tests on five chlorides and bromides, the gap in r²SCAN with a U was up to 1.5 eV too narrow.", "r²SCAN+U+rVV10 can choose the wrong magnetic order, or give one to a crystal that really has none."], "caution": "Some of these results are doubtful; see the notes after them.", "structure": {"cell": {"a": 10.223, "b": 7.71, "c": 13.523}, "sites": [["Cs", "4c", 0.0232, 0.25, 0.1684], ["Cs", "4c", 0.3709, 0.25, 0.9056], ["Mn", "4c", 0.2704, 0.25, 0.5775], ["Br", "4c", 0.0129, 0.25, 0.8984], ["Br", "4c", 0.1838, 0.25, 0.4045], ["Br", "8d", 0.1706, 0.5101, 0.6556]], "relaxed_in": "r²SCAN+U+rVV10 (U = 1.7 eV on Mn)", "starting_structure": "a measured one from the Crystallography Open Database"}, "values": {"filled_shells": {"Cs 5p": {"electrons_per_atom": 6.0, "centre_eV": -7.06, "lower_mark_eV": -7.2, "upper_mark_eV": -6.9}, "Mn 3d": {"electrons_per_atom": 5.2, "centre_eV": -2.9, "lower_mark_eV": -3.6, "upper_mark_eV": -0.6}, "Br 4p": {"electrons_per_atom": 5.7, "centre_eV": -1.54, "lower_mark_eV": -3.0, "upper_mark_eV": -0.6}}, "shares_within_0.3_eV_of_the_valence_band_top_percent": {"Br 4p": 78, "Mn 3d": 20, "the rest": 2}, "shares_within_0.3_eV_of_the_conduction_band_bottom_percent": {"Mn 3d": 47, "Br 4p": 5, "the rest": 48}, "shares_of_the_highest_filled_state_percent": {"Br 4p": 81, "Mn 3d": 18, "the rest": 1}, "shares_of_the_lowest_empty_state_percent": {"Mn 3d": 7, "Br 4p": 3, "the rest": 90}}, "ground_state": {"method": "r²SCAN+U+rVV10", "program": "our DFT code", "energy_above_hull_meV_per_atom": 23, "magnetic_order": "antiferromagnetic"}, "notes_on_the_results": {"notes": ["The highest energy at which Cs 5p holds most of the states is −6.85 eV, and the next band begins 3.15 eV above that.", "The rest of the states lies in shells that aren't named, such as most elements' outer s, or in no orbital, as between the atoms. At the conduction-band bottom it is so large that the named shells are a poor description. Most metals' empty p shells aren't projected on, so their neighbours' counts and shares take in part of that weight.", "The remaining notes are on the crystal's structure and ground state.", "Another structure of this formula, one built by analogy in space group I4/mmm, lies 12 meV per atom below the crystal."]}, "run_times": {"this_property": ["Our DFT code, r²SCAN+U+rVV10 single point with density of states (28 atoms, 36 k-points, 192-point k-mesh for the density of states, spin-polarised): 19 min on 16 vCPUs (AMD EPYC)."]}}